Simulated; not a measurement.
{"material": "amorphous Si₀.₈Ca₀.₂O₁.₈ on 4H-SiC", "family": "amorphous insulators on GaN and silicon carbide", "design": {"channel": "4H-SiC", "host": "Si", "guest": "Ca", "share": 0.2, "nitrogen": 0}, "what": "one periodic stack of amorphous Si₀.₈Ca₀.₂O₁.₈ and 4H-SiC(0001), with two interfaces", "formula": "Ca8C120H24O84Si152", "method": "Quenched from the melt with the learned potential PET-MAD, and partly relaxed in r²SCAN with the channel's inner planes held. The barriers use this stack's line-up, HSE06 edges for the channel, and dielectric-dependent PBE0 edges for the vibrating glass. The channel is two mirrored halves, whose backs are capped with hydrogen and face each other across a gap.", "check_against_measurements": {"summary": "Barriers for holes were compared with 18 photoemission values from three groups, mostly of simple oxides on GaN. A change of insulator within one group's values was 0.63 eV off, against 1.03 eV for predicting no change, but among the metal oxides alone it was hardly better than predicting no change. Barriers for electrons failed the same check (1.6 eV off, no better than no change), and oxynitrides, the interface's own dipole and the other properties are unchecked.", "properties": {"barrier for holes": {"bar": "missed, with an error in a change of 0.63 eV, where 0.5 was allowed and predicting no change gives 1.03", "least_change_taken_as_resolved": "0.65 eV"}}, "failed": {"barrier for electrons": "an error in a change of 1.63 eV, against a bar of 0.50 and 1.60 for predicting no change"}}, "known_limit": "Against 12 measured cases on GaN and SiC, ten of this method's conduction edges were within about 0.8 eV, as often high as low. MgO's was about 3 eV too low, and that of an oxide of Al and Ti 1.5 eV too high. So a change in the barrier for electrons between insulators was no better than predicting none.", "caveats": ["By our own rule, a cell is partly crystallised if its cations' strongest Bragg peak is over half a perfect crystal's. Glassy ones have 0.15 to 0.4 of it, and some lie between.", "The hybrid's gaps of these glasses can miss those of real films by about 2 eV either way. Silica's is 9.9 eV against a measured 8.9 (Afanas'ev and Stesmans, 2000), and MgO's barriers on GaN are 2.3 eV for holes and 0.1 for electrons, against a measured 1.2 and 2.8 (Supardan and colleagues, 2019)."], "against_photoemission": "This very pair wasn't compared. In the check's SiO₂ on 4H-SiC, the insulator's conduction edge over the channel's valence edge is 0.13 eV above one group's measured value, and the barrier for holes is 0.88 eV above one group's measured value. This design may miss by another amount.", "quench_ps": 13.8, "partly_crystallised": false, "strongest_bragg_peak_of_the_cations": 0.206, "barriers_ev": {"electrons": 2.265, "holes": 2.974}, "r2scan_gap_at_one_k_point_ev": 3.062, "largest_force_left_ev_angstrom": 0.091, "structure_from_learned_potential": {"lattice_angstrom": [[9.228, 5.328, 0.0], [-9.228, 5.328, 0.0], [0.0, 0.0, 47.008]], "sites_fractional": [["Si", 0.9947, 0.5007, 0.5827], ["Si", 0.1651, 0.8369, 0.5827], ["Si", 0.9984, 0.9958, 0.5833], ["Si", 0.1575, 0.3337, 0.5846], ["Si", 0.3339, 0.6697, 0.5832], ["Si", 0.3413, 0.1678, 0.5826], ["Si", 0.4925, 0.4974, 0.5859], ["Si", 0.6624, 0.8326, 0.5831], ["Si", 0.4983, 0.9968, 0.5814], ["Si", 0.6676, 0.336, 0.5822], ["Si", 0.8306, 0.6638, 0.5819], ["Si", 0.8329, 0.1642, 0.5829], ["C", 0.1651, 0.6677, 0.5709], ["C", 0.3327, 0.9992, 0.5687], ["C", 0.1674, 0.1678, 0.5719], ["C", 0.3279, 0.4982, 0.5713], ["C", 0.4987, 0.8316, 0.5679], ["C", 0.5011, 0.3378, 0.5697], ["C", 0.6614, 0.6641, 0.5712], ["C", 0.8325, 0.9976, 0.57], ["C", 0.6661, 0.1666, 0.5702], ["C", 0.8318, 0.5, 0.5678], ["C", 0.9972, 0.8316, 0.569], ["C", 0.9956, 0.3336, 0.5694], ["Si", 0.1665, 0.667, 0.5298], ["Si", 0.3331, 0.9997, 0.529], ["Si", 0.1669, 0.1672, 0.5303], ["Si", 0.3324, 0.4995, 0.5302], ["Si", 0.4997, 0.8328, 0.5288], ["Si", 0.5004, 0.3349, 0.5296], ["Si", 0.665, 0.6657, 0.53], ["Si", 0.833, 0.9992, 0.5296], ["Si", 0.6669, 0.1668, 0.5295], ["Si", 0.8331, 0.4999, 0.5287], ["Si", 0.9994, 0.833, 0.5291], ["Si", 0.9992, 0.3335, 0.5294], ["C", 0.1667, 0.5, 0.5161], ["C", 0.3333, 0.8333, 0.5161], ["C", 0.1667, 1.0, 0.5161], ["C", 0.3333, 0.3333, 0.5161], ["C", 0.5, 0.6667, 0.5161], ["C", 0.5, 0.1667, 0.5161], ["C", 0.6667, 0.5, 0.5161], ["C", 0.8333, 0.8333, 0.5161], ["C", 0.6667, 1.0, 0.5161], ["C", 0.8333, 0.3333, 0.5161], ["C", 0.0, 0.6667, 0.5161], ["C", 0.0, 0.1667, 0.5161], ["Si", 0.1667, 0.5, 0.4758], ["Si", 0.3333, 0.8333, 0.4758], ["Si", 0.1667, 1.0, 0.4758], ["Si", 0.3333, 0.3333, 0.4758], ["Si", 0.5, 0.6667, 0.4758], ["Si", 0.5, 0.1667, 0.4758], ["Si", 0.6667, 0.5, 0.4758], ["Si", 0.8333, 0.8333, 0.4758], ["Si", 0.6667, 1.0, 0.4758], ["Si", 0.8333, 0.3333, 0.4758], ["Si", 0.0, 0.6667, 0.4758], ["Si", 0.0, 0.1667, 0.4758], ["C", 0.1667, 0.6667, 0.4624], ["C", 0.3333, 0.0, 0.4624], ["C", 0.1667, 0.1667, 0.4624], ["C", 0.3333, 0.5, 0.4624], ["C", 0.5, 0.8333, 0.4624], ["C", 0.5, 0.3333, 0.4624], ["C", 0.6667, 0.6667, 0.4624], ["C", 0.8333, 0.0, 0.4624], ["C", 0.6667, 0.1667, 0.4624], ["C", 0.8333, 0.5, 0.4624], ["C", 0.0, 0.8333, 0.4624], ["C", 0.0, 0.3333, 0.4624], ["Si", 0.1667, 0.6667, 0.4223], ["Si", 0.3333, 0.0, 0.4223], ["Si", 0.1667, 0.1667, 0.4223], ["Si", 0.3333, 0.5, 0.4223], ["Si", 0.5, 0.8333, 0.4223], ["Si", 0.5, 0.3333, 0.4223], ["Si", 0.6667, 0.6667, 0.4223], ["Si", 0.8333, 0.0, 0.4223], ["Si", 0.6667, 0.1667, 0.4223], ["Si", 0.8333, 0.5, 0.4223], ["Si", 0.0, 0.8333, 0.4223], ["Si", 0.0, 0.3333, 0.4223], ["C", 1.0, 0.5, 0.409], ["C", 0.1667, 0.8333, 0.409], ["C", 0.0, 0.0, 0.409], ["C", 0.1667, 0.3333, 0.409], ["C", 0.3333, 0.6667, 0.409], ["C", 0.3333, 0.1667, 0.409], ["C", 0.5, 0.5, 0.409], ["C", 0.6667, 0.8333, 0.409], ["C", 0.5, 1.0, 0.409], ["C", 0.6667, 0.3333, 0.409], ["C", 0.8333, 0.6667, 0.409], ["C", 0.8333, 0.1667, 0.409], ["Si", 1.0, 0.5, 0.3687], ["Si", 0.1667, 0.8333, 0.3687], ["Si", 0.0, 0.0, 0.3687], ["Si", 0.1667, 0.3333, 0.3687], ["Si", 0.3333, 0.6667, 0.3687], ["Si", 0.3333, 0.1667, 0.3687], ["Si", 0.5, 0.5, 0.3687], ["Si", 0.6667, 0.8333, 0.3687], ["Si", 0.5, 1.0, 0.3687], ["Si", 0.6667, 0.3333, 0.3687], ["Si", 0.8333, 0.6667, 0.3687], ["Si", 0.8333, 0.1667, 0.3687], ["C", 0.1667, 0.6667, 0.3553], ["C", 0.3333, 0.0, 0.3553], ["C", 0.1667, 0.1667, 0.3553], ["C", 0.3333, 0.5, 0.3553], ["C", 0.5, 0.8333, 0.3553], ["C", 0.5, 0.3333, 0.3553], ["C", 0.6667, 0.6667, 0.3553], ["C", 0.8333, 0.0, 0.3553], ["C", 0.6667, 0.1667, 0.3553], ["C", 0.8333, 0.5, 0.3553], ["C", 0.0, 0.8333, 0.3553], ["C", 0.0, 0.3333, 0.3553], ["H", 0.1667, 0.6667, 0.3325], ["H", 0.3333, 0.0, 0.3325], ["H", 0.1667, 0.1667, 0.3325], ["H", 0.3333, 0.5, 0.3325], ["H", 0.5, 0.8333, 0.3325], ["H", 0.5, 0.3333, 0.3325], ["H", 0.6667, 0.6667, 0.3325], ["H", 0.8333, 0.0, 0.3325], ["H", 0.6667, 0.1667, 0.3325], ["H", 0.8333, 0.5, 0.3325], ["H", 0.0, 0.8333, 0.3325], ["H", 0.0, 0.3333, 0.3325], ["Si", 0.0009, 0.5028, 0.0019], ["Si", 0.1667, 0.8384, 0.0019], ["Si", 0.0064, 0.0084, 0.9986], ["Si", 0.1682, 0.3403, 0.0003], ["Si", 0.3312, 0.6765, 0.9991], ["Si", 0.3403, 0.1748, 0.9991], ["Si", 0.4996, 0.5015, 0.0012], ["Si", 0.6686, 0.8339, 0.9997], ["Si", 0.5097, 0.0069, 0.9983], ["Si", 0.6667, 0.3409, 0.9994], ["Si", 0.8347, 0.6747, 0.9996], ["Si", 0.84, 0.176, 0.9989], ["C", 0.1663, 0.671, 0.0145], ["C", 0.3394, 0.0059, 0.0121], ["C", 0.172, 0.1734, 0.0124], ["C", 0.3344, 0.5084, 0.0124], ["C", 0.5028, 0.8378, 0.0124], ["C", 0.5016, 0.3369, 0.0148], ["C", 0.6671, 0.6688, 0.0139], ["C", 0.836, 0.0052, 0.0117], ["C", 0.6719, 0.1745, 0.0121], ["C", 0.8343, 0.5064, 0.0126], ["C", 0.0009, 0.8403, 0.0135], ["C", 0.0021, 0.3367, 0.0149], ["Si", 0.1668, 0.6671, 0.0541], ["Si", 0.3352, 0.0016, 0.0531], ["Si", 0.1676, 0.1677, 0.0531], ["Si", 0.3333, 0.5018, 0.0532], ["Si", 0.5004, 0.834, 0.0531], ["Si", 0.5002, 0.3335, 0.054], ["Si", 0.6667, 0.6668, 0.0537], ["Si", 0.834, 0.0012, 0.0528], ["Si", 0.6676, 0.168, 0.053], ["Si", 0.833, 0.5011, 0.0533], ["Si", 0.9997, 0.8346, 0.0536], ["Si", 0.0001, 0.3333, 0.0541], ["C", 0.1667, 0.5, 0.0668], ["C", 0.3333, 0.8333, 0.0668], ["C", 0.1667, 1.0, 0.0668], ["C", 0.3333, 0.3333, 0.0668], ["C", 0.5, 0.6667, 0.0668], ["C", 0.5, 0.1667, 0.0668], ["C", 0.6667, 0.5, 0.0668], ["C", 0.8333, 0.8333, 0.0668], ["C", 0.6667, 1.0, 0.0668], ["C", 0.8333, 0.3333, 0.0668], ["C", 0.0, 0.6667, 0.0668], ["C", 0.0, 0.1667, 0.0668], ["Si", 0.1667, 0.5, 0.1071], ["Si", 0.3333, 0.8333, 0.1071], ["Si", 0.1667, 1.0, 0.1071], ["Si", 0.3333, 0.3333, 0.1071], ["Si", 0.5, 0.6667, 0.1071], ["Si", 0.5, 0.1667, 0.1071], ["Si", 0.6667, 0.5, 0.1071], ["Si", 0.8333, 0.8333, 0.1071], ["Si", 0.6667, 1.0, 0.1071], ["Si", 0.8333, 0.3333, 0.1071], ["Si", 0.0, 0.6667, 0.1071], ["Si", 0.0, 0.1667, 0.1071], ["C", 0.1667, 0.6667, 0.1205], ["C", 0.3333, 0.0, 0.1205], ["C", 0.1667, 0.1667, 0.1205], ["C", 0.3333, 0.5, 0.1205], ["C", 0.5, 0.8333, 0.1205], ["C", 0.5, 0.3333, 0.1205], ["C", 0.6667, 0.6667, 0.1205], ["C", 0.8333, 0.0, 0.1205], ["C", 0.6667, 0.1667, 0.1205], ["C", 0.8333, 0.5, 0.1205], ["C", 0.0, 0.8333, 0.1205], ["C", 0.0, 0.3333, 0.1205], ["Si", 0.1667, 0.6667, 0.1607], ["Si", 0.3333, 0.0, 0.1607], ["Si", 0.1667, 0.1667, 0.1607], ["Si", 0.3333, 0.5, 0.1607], ["Si", 0.5, 0.8333, 0.1607], ["Si", 0.5, 0.3333, 0.1607], ["Si", 0.6667, 0.6667, 0.1607], ["Si", 0.8333, 0.0, 0.1607], ["Si", 0.6667, 0.1667, 0.1607], ["Si", 0.8333, 0.5, 0.1607], ["Si", 0.0, 0.8333, 0.1607], ["Si", 0.0, 0.3333, 0.1607], ["C", 1.0, 0.5, 0.174], ["C", 0.1667, 0.8333, 0.174], ["C", 0.0, 0.0, 0.174], ["C", 0.1667, 0.3333, 0.174], ["C", 0.3333, 0.6667, 0.174], ["C", 0.3333, 0.1667, 0.174], ["C", 0.5, 0.5, 0.174], ["C", 0.6667, 0.8333, 0.174], ["C", 0.5, 1.0, 0.174], ["C", 0.6667, 0.3333, 0.174], ["C", 0.8333, 0.6667, 0.174], ["C", 0.8333, 0.1667, 0.174], ["Si", 1.0, 0.5, 0.2142], ["Si", 0.1667, 0.8333, 0.2142], ["Si", 0.0, 0.0, 0.2142], ["Si", 0.1667, 0.3333, 0.2142], ["Si", 0.3333, 0.6667, 0.2142], ["Si", 0.3333, 0.1667, 0.2142], ["Si", 0.5, 0.5, 0.2142], ["Si", 0.6667, 0.8333, 0.2142], ["Si", 0.5, 1.0, 0.2142], ["Si", 0.6667, 0.3333, 0.2142], ["Si", 0.8333, 0.6667, 0.2142], ["Si", 0.8333, 0.1667, 0.2142], ["C", 0.1667, 0.6667, 0.2277], ["C", 0.3333, 0.0, 0.2277], ["C", 0.1667, 0.1667, 0.2277], ["C", 0.3333, 0.5, 0.2277], ["C", 0.5, 0.8333, 0.2277], ["C", 0.5, 0.3333, 0.2277], ["C", 0.6667, 0.6667, 0.2277], ["C", 0.8333, 0.0, 0.2277], ["C", 0.6667, 0.1667, 0.2277], ["C", 0.8333, 0.5, 0.2277], ["C", 0.0, 0.8333, 0.2277], ["C", 0.0, 0.3333, 0.2277], ["H", 0.1667, 0.6667, 0.2504], ["H", 0.3333, 0.0, 0.2504], ["H", 0.1667, 0.1667, 0.2504], ["H", 0.3333, 0.5, 0.2504], ["H", 0.5, 0.8333, 0.2504], ["H", 0.5, 0.3333, 0.2504], ["H", 0.6667, 0.6667, 0.2504], ["H", 0.8333, 0.0, 0.2504], ["H", 0.6667, 0.1667, 0.2504], ["H", 0.8333, 0.5, 0.2504], ["H", 0.0, 0.8333, 0.2504], ["H", 0.0, 0.3333, 0.2504], ["O", 0.6745, 0.904, 0.833], ["O", 0.2488, 0.8261, 0.6797], ["O", 0.2953, 0.4195, 0.671], ["Si", 0.1386, 0.5565, 0.9035], ["O", 0.8317, 0.487, 0.8353], ["Si", 0.5302, 0.9092, 0.8376], ["O", 0.348, 0.8986, 0.9247], ["O", 0.6881, 0.3574, 0.6169], ["O", 0.4679, 0.0831, 0.665], ["O", 0.0856, 0.7959, 0.7815], ["Si", 0.9797, 0.2447, 0.6398], ["O", 0.8573, 0.8773, 0.9221], ["O", 0.0213, 0.0198, 0.9641], ["O", 0.0799, 0.0883, 0.8637], ["O", 0.0427, 0.1755, 0.6634], ["Si", 0.6303, 0.6533, 0.7042], ["O", 0.8215, 0.3723, 0.7095], ["O", 0.1247, 0.334, 0.6191], ["O", 0.3136, 0.6996, 0.9647], ["O", 0.0411, 0.399, 0.9191], ["O", 0.2172, 0.0657, 0.6562], ["O", 0.4208, 0.4193, 0.8739], ["O", 0.4697, 0.4881, 0.6208], ["Si", 0.302, 0.4187, 0.8535], ["O", 0.8862, 0.1695, 0.8677], ["O", 0.0017, 0.4866, 0.9674], ["O", 0.8481, 0.1563, 0.6175], ["Si", 0.5647, 0.5309, 0.8951], ["Si", 0.1582, 0.2855, 0.6867], ["Si", 0.1897, 0.1261, 0.8372], ["Si", 0.0926, 0.6454, 0.7747], ["Si", 0.0924, 0.9297, 0.6384], ["O", 0.3846, 0.1704, 0.6156], ["Si", 0.4462, 0.1253, 0.8181], ["O", 0.2255, 0.6906, 0.7529], ["Ca", 0.7338, 0.4688, 0.7909], ["O", 0.6403, 0.6246, 0.9241], ["O", 0.5071, 0.3686, 0.9167], ["Si", 0.894, 0.2809, 0.6974], ["Si", 0.5244, 0.9962, 0.9292], ["O", 0.6729, 0.8183, 0.9652], ["O", 0.9119, 0.7595, 0.8599], ["O", 0.1144, 0.668, 0.9239], ["O", 0.1142, 0.9233, 0.7129], ["O", 0.6826, 0.9261, 0.7547], ["Si", 0.0119, 0.3529, 0.9524], ["Si", 0.4998, 0.8386, 0.6305], ["Ca", 0.4507, 0.8987, 0.7567], ["Si", 0.0956, 0.8039, 0.69], ["O", 0.905, 0.3048, 0.6626], ["Si", 0.2367, 0.775, 0.9462], ["O", 0.5364, 0.011, 0.964], ["O", 0.8314, 0.6451, 0.6165], ["O", 0.5455, 0.0695, 0.8343], ["Ca", 0.1168, 0.815, 0.8836], ["O", 0.0012, 0.9812, 0.6182], ["O", 0.0714, 0.3518, 0.7058], ["Ca", 0.6476, 0.7688, 0.7928], ["O", 0.0006, 0.6453, 0.7036], ["O", 0.6475, 0.3494, 0.9647], ["O", 0.7266, 0.5719, 0.7117], ["Ca", 0.8056, 0.8964, 0.87], ["O", 0.5922, 0.14, 0.9116], ["O", 0.8306, 0.6923, 0.9649], ["Ca", 0.5566, 0.2549, 0.8791], ["O", 0.4235, 0.8129, 0.811], ["O", 0.3561, 0.6931, 0.6178], ["O", 0.9714, 0.5006, 0.6176], ["Ca", 0.9836, 0.4124, 0.8421], ["Si", 0.7907, 0.606, 0.8467], ["Si", 0.7828, 0.9703, 0.7265], ["O", 0.1947, 0.0697, 0.7585], ["O", 0.1627, 0.8588, 0.6171], ["Si", 0.4524, 0.4635, 0.6556], ["O", 0.331, 0.1069, 0.8449], ["Si", 0.1103, 0.053, 0.7288], ["O", 0.0036, 0.8133, 0.6629], ["O", 0.3156, 0.6198, 0.9043], ["O", 0.1619, 0.8352, 0.9675], ["Si", 0.4246, 0.9344, 0.6827], ["O", 0.329, 0.5649, 0.8384], ["O", 0.2526, 0.2947, 0.8288], ["O", 0.3649, 0.1986, 0.9641], ["O", 0.1518, 0.3477, 0.9656], ["O", 0.4917, 0.4798, 0.9667], ["O", 0.3456, 0.0097, 0.7932], ["O", 0.1103, 0.0176, 0.811], ["O", 0.4666, 0.3223, 0.6623], ["Si", 0.3902, 0.16, 0.6499], ["O", 0.1554, 0.3636, 0.8726], ["Si", 0.0265, 0.0074, 0.9295], ["O", 0.5, 0.978, 0.6157], ["Si", 0.748, 0.7523, 0.9442], ["O", 0.8071, 0.504, 0.6637], ["O", 0.735, 0.8306, 0.7056], ["Si", 0.504, 0.348, 0.951], ["O", 0.5763, 0.6065, 0.671], ["O", 0.5653, 0.6851, 0.8811], ["O", 0.5375, 0.2827, 0.8071], ["O", 0.6409, 0.8334, 0.6178], ["O", 0.4957, 0.8533, 0.6641], ["Ca", 0.2843, 0.523, 0.7394], ["Si", 0.8342, 0.5228, 0.6977], ["O", 0.4432, 0.8412, 0.8672], ["Si", 0.8271, 0.5016, 0.6305], ["O", 0.935, 0.5162, 0.7695], ["Si", 0.4693, 0.7538, 0.8933], ["O", 0.1518, 0.5949, 0.8046], ["O", 0.8056, 0.1151, 0.7087], ["O", 0.3963, 0.5958, 0.7832], ["O", 0.4991, 0.599, 0.7256], ["O", 0.2013, 0.2045, 0.7109], ["O", 0.135, 0.9696, 0.9151], ["O", 0.9503, 0.0209, 0.7364], ["O", 0.0855, 0.5814, 0.8737], ["O", 0.8676, 0.2046, 0.9639], ["Si", 0.3207, 0.6347, 0.808], ["O", 0.7124, 0.6348, 0.8193], ["Si", 0.0323, 0.1976, 0.8817], ["Si", 0.1781, 0.9678, 0.7852], ["O", 0.5696, 0.8777, 0.9164], ["O", 0.685, 0.5174, 0.8752], ["O", 0.4748, 0.9631, 0.7144], ["O", 0.0322, 0.1503, 0.9144]]}, "structure_after_r2scan": {"lattice_angstrom": [[9.228, 5.328, 0.0], [-9.228, 5.328, 0.0], [0.0, 0.0, 47.008]], "sites_fractional": [["Si", 0.9945, 0.4984, 0.5826], ["Si", 0.1646, 0.8346, 0.5826], ["Si", 0.9981, 0.9935, 0.5834], ["Si", 0.1577, 0.3314, 0.5846], ["Si", 0.3332, 0.6676, 0.5832], ["Si", 0.3401, 0.1653, 0.5826], ["Si", 0.492, 0.4951, 0.586], ["Si", 0.6624, 0.8307, 0.583], ["Si", 0.498, 0.9951, 0.5815], ["Si", 0.6665, 0.3333, 0.5821], ["Si", 0.83, 0.6617, 0.582], ["Si", 0.8327, 0.1621, 0.5829], ["C", 0.1647, 0.6657, 0.5709], ["C", 0.3324, 0.9974, 0.5687], ["C", 0.167, 0.1658, 0.572], ["C", 0.328, 0.4966, 0.5714], ["C", 0.4984, 0.8302, 0.5679], ["C", 0.5, 0.3354, 0.5699], ["C", 0.6613, 0.6623, 0.5714], ["C", 0.8323, 0.9957, 0.5701], ["C", 0.6658, 0.1646, 0.5703], ["C", 0.8313, 0.4981, 0.5678], ["C", 0.9966, 0.8295, 0.569], ["C", 0.9958, 0.3319, 0.5695], ["Si", 0.1664, 0.6666, 0.5299], ["Si", 0.3331, 0.9993, 0.5291], ["Si", 0.1669, 0.1668, 0.5303], ["Si", 0.3324, 0.4991, 0.5303], ["Si", 0.4997, 0.8325, 0.5288], ["Si", 0.5002, 0.3346, 0.5297], ["Si", 0.6649, 0.6652, 0.5301], ["Si", 0.833, 0.9988, 0.5296], ["Si", 0.6669, 0.1665, 0.5296], ["Si", 0.8331, 0.4996, 0.5287], ["Si", 0.9992, 0.8325, 0.5292], ["Si", 0.9992, 0.3333, 0.5295], ["C", 0.1667, 0.5, 0.5161], ["C", 0.3333, 0.8333, 0.5161], ["C", 0.1667, 1.0, 0.5161], ["C", 0.3333, 0.3333, 0.5161], ["C", 0.5, 0.6667, 0.5161], ["C", 0.5, 0.1667, 0.5161], ["C", 0.6667, 0.5, 0.5161], ["C", 0.8333, 0.8333, 0.5161], ["C", 0.6667, 1.0, 0.5161], ["C", 0.8333, 0.3333, 0.5161], ["C", 0.0, 0.6667, 0.5161], ["C", 0.0, 0.1667, 0.5161], ["Si", 0.1667, 0.5, 0.4758], ["Si", 0.3333, 0.8333, 0.4758], ["Si", 0.1667, 1.0, 0.4758], ["Si", 0.3333, 0.3333, 0.4758], ["Si", 0.5, 0.6667, 0.4758], ["Si", 0.5, 0.1667, 0.4758], ["Si", 0.6667, 0.5, 0.4758], ["Si", 0.8333, 0.8333, 0.4758], ["Si", 0.6667, 1.0, 0.4758], ["Si", 0.8333, 0.3333, 0.4758], ["Si", 0.0, 0.6667, 0.4758], ["Si", 0.0, 0.1667, 0.4758], ["C", 0.1667, 0.6667, 0.4624], ["C", 0.3333, 0.0, 0.4624], ["C", 0.1667, 0.1667, 0.4624], ["C", 0.3333, 0.5, 0.4624], ["C", 0.5, 0.8333, 0.4624], ["C", 0.5, 0.3333, 0.4624], ["C", 0.6667, 0.6667, 0.4624], ["C", 0.8333, 0.0, 0.4624], ["C", 0.6667, 0.1667, 0.4624], ["C", 0.8333, 0.5, 0.4624], ["C", 0.0, 0.8333, 0.4624], ["C", 0.0, 0.3333, 0.4624], ["Si", 0.1667, 0.6667, 0.4223], ["Si", 0.3333, 0.0, 0.4223], ["Si", 0.1667, 0.1667, 0.4223], ["Si", 0.3333, 0.5, 0.4223], ["Si", 0.5, 0.8333, 0.4223], ["Si", 0.5, 0.3333, 0.4223], ["Si", 0.6667, 0.6667, 0.4223], ["Si", 0.8333, 0.0, 0.4223], ["Si", 0.6667, 0.1667, 0.4223], ["Si", 0.8333, 0.5, 0.4223], ["Si", 0.0, 0.8333, 0.4223], ["Si", 0.0, 0.3333, 0.4223], ["C", 1.0, 0.5, 0.409], ["C", 0.1667, 0.8333, 0.409], ["C", 0.0, 0.0, 0.409], ["C", 0.1667, 0.3333, 0.409], ["C", 0.3333, 0.6667, 0.409], ["C", 0.3333, 0.1667, 0.409], ["C", 0.5, 0.5, 0.409], ["C", 0.6667, 0.8333, 0.409], ["C", 0.5, 1.0, 0.409], ["C", 0.6667, 0.3333, 0.409], ["C", 0.8333, 0.6667, 0.409], ["C", 0.8333, 0.1667, 0.409], ["Si", 1.0, 0.5, 0.3687], ["Si", 0.1667, 0.8333, 0.3687], ["Si", 0.0, 0.0, 0.3687], ["Si", 0.1667, 0.3333, 0.3687], ["Si", 0.3333, 0.6667, 0.3687], ["Si", 0.3333, 0.1667, 0.3687], ["Si", 0.5, 0.5, 0.3687], ["Si", 0.6667, 0.8333, 0.3687], ["Si", 0.5, 1.0, 0.3687], ["Si", 0.6667, 0.3333, 0.3687], ["Si", 0.8333, 0.6667, 0.3687], ["Si", 0.8333, 0.1667, 0.3687], ["C", 0.1667, 0.6667, 0.3553], ["C", 0.3333, 0.0, 0.3553], ["C", 0.1667, 0.1667, 0.3553], ["C", 0.3333, 0.5, 0.3553], ["C", 0.5, 0.8333, 0.3553], ["C", 0.5, 0.3333, 0.3553], ["C", 0.6667, 0.6667, 0.3553], ["C", 0.8333, 0.0, 0.3553], ["C", 0.6667, 0.1667, 0.3553], ["C", 0.8333, 0.5, 0.3553], ["C", 0.0, 0.8333, 0.3553], ["C", 0.0, 0.3333, 0.3553], ["H", 0.1667, 0.6667, 0.3325], ["H", 0.3333, 0.0, 0.3325], ["H", 0.1667, 0.1667, 0.3325], ["H", 0.3333, 0.5, 0.3325], ["H", 0.5, 0.8333, 0.3325], ["H", 0.5, 0.3333, 0.3325], ["H", 0.6667, 0.6667, 0.3325], ["H", 0.8333, 0.0, 0.3325], ["H", 0.6667, 0.1667, 0.3325], ["H", 0.8333, 0.5, 0.3325], ["H", 0.0, 0.8333, 0.3325], ["H", 0.0, 0.3333, 0.3325], ["Si", 0.0003, 0.5002, 0.0019], ["Si", 0.1661, 0.835, 0.0018], ["Si", 0.0058, 0.0049, 0.999], ["Si", 0.1676, 0.3374, 0.0005], ["Si", 0.3305, 0.673, 0.9992], ["Si", 0.3388, 0.1717, 0.9994], ["Si", 0.4994, 0.4996, 0.0012], ["Si", 0.6673, 0.8302, 0.9995], ["Si", 0.5088, 0.003, 0.9982], ["Si", 0.6663, 0.3378, 0.9997], ["Si", 0.8343, 0.6719, 0.9999], ["Si", 0.8388, 0.1725, 0.9991], ["C", 0.1656, 0.6682, 0.0145], ["C", 0.3386, 0.0031, 0.0119], ["C", 0.1709, 0.1708, 0.0126], ["C", 0.3341, 0.5058, 0.0123], ["C", 0.5023, 0.8348, 0.0124], ["C", 0.501, 0.3348, 0.0148], ["C", 0.6666, 0.6664, 0.0139], ["C", 0.835, 0.0019, 0.0115], ["C", 0.6707, 0.1714, 0.012], ["C", 0.834, 0.5039, 0.0126], ["C", 0.0009, 0.8375, 0.0135], ["C", 0.0013, 0.3343, 0.0149], ["Si", 0.1665, 0.6665, 0.054], ["Si", 0.3351, 0.0011, 0.0529], ["Si", 0.1675, 0.1673, 0.0532], ["Si", 0.3333, 0.5014, 0.0532], ["Si", 0.5003, 0.8333, 0.053], ["Si", 0.5001, 0.3332, 0.054], ["Si", 0.6666, 0.6663, 0.0537], ["Si", 0.8336, 0.0004, 0.0527], ["Si", 0.6674, 0.1675, 0.0529], ["Si", 0.833, 0.5007, 0.0533], ["Si", 0.9997, 0.834, 0.0536], ["Si", 0.9999, 0.3329, 0.0541], ["C", 0.1667, 0.5, 0.0668], ["C", 0.3333, 0.8333, 0.0668], ["C", 0.1667, 1.0, 0.0668], ["C", 0.3333, 0.3333, 0.0668], ["C", 0.5, 0.6667, 0.0668], ["C", 0.5, 0.1667, 0.0668], ["C", 0.6667, 0.5, 0.0668], ["C", 0.8333, 0.8333, 0.0668], ["C", 0.6667, 1.0, 0.0668], ["C", 0.8333, 0.3333, 0.0668], ["C", 0.0, 0.6667, 0.0668], ["C", 0.0, 0.1667, 0.0668], ["Si", 0.1667, 0.5, 0.1071], ["Si", 0.3333, 0.8333, 0.1071], ["Si", 0.1667, 1.0, 0.1071], ["Si", 0.3333, 0.3333, 0.1071], ["Si", 0.5, 0.6667, 0.1071], ["Si", 0.5, 0.1667, 0.1071], ["Si", 0.6667, 0.5, 0.1071], ["Si", 0.8333, 0.8333, 0.1071], ["Si", 0.6667, 1.0, 0.1071], ["Si", 0.8333, 0.3333, 0.1071], ["Si", 0.0, 0.6667, 0.1071], ["Si", 0.0, 0.1667, 0.1071], ["C", 0.1667, 0.6667, 0.1205], ["C", 0.3333, 0.0, 0.1205], ["C", 0.1667, 0.1667, 0.1205], ["C", 0.3333, 0.5, 0.1205], ["C", 0.5, 0.8333, 0.1205], ["C", 0.5, 0.3333, 0.1205], ["C", 0.6667, 0.6667, 0.1205], ["C", 0.8333, 0.0, 0.1205], ["C", 0.6667, 0.1667, 0.1205], ["C", 0.8333, 0.5, 0.1205], ["C", 0.0, 0.8333, 0.1205], ["C", 0.0, 0.3333, 0.1205], ["Si", 0.1667, 0.6667, 0.1607], ["Si", 0.3333, 0.0, 0.1607], ["Si", 0.1667, 0.1667, 0.1607], ["Si", 0.3333, 0.5, 0.1607], ["Si", 0.5, 0.8333, 0.1607], ["Si", 0.5, 0.3333, 0.1607], ["Si", 0.6667, 0.6667, 0.1607], ["Si", 0.8333, 0.0, 0.1607], ["Si", 0.6667, 0.1667, 0.1607], ["Si", 0.8333, 0.5, 0.1607], ["Si", 0.0, 0.8333, 0.1607], ["Si", 0.0, 0.3333, 0.1607], ["C", 1.0, 0.5, 0.174], ["C", 0.1667, 0.8333, 0.174], ["C", 0.0, 0.0, 0.174], ["C", 0.1667, 0.3333, 0.174], ["C", 0.3333, 0.6667, 0.174], ["C", 0.3333, 0.1667, 0.174], ["C", 0.5, 0.5, 0.174], ["C", 0.6667, 0.8333, 0.174], ["C", 0.5, 1.0, 0.174], ["C", 0.6667, 0.3333, 0.174], ["C", 0.8333, 0.6667, 0.174], ["C", 0.8333, 0.1667, 0.174], ["Si", 1.0, 0.5, 0.2142], ["Si", 0.1667, 0.8333, 0.2142], ["Si", 0.0, 0.0, 0.2142], ["Si", 0.1667, 0.3333, 0.2142], ["Si", 0.3333, 0.6667, 0.2142], ["Si", 0.3333, 0.1667, 0.2142], ["Si", 0.5, 0.5, 0.2142], ["Si", 0.6667, 0.8333, 0.2142], ["Si", 0.5, 1.0, 0.2142], ["Si", 0.6667, 0.3333, 0.2142], ["Si", 0.8333, 0.6667, 0.2142], ["Si", 0.8333, 0.1667, 0.2142], ["C", 0.1667, 0.6667, 0.2277], ["C", 0.3333, 0.0, 0.2277], ["C", 0.1667, 0.1667, 0.2277], ["C", 0.3333, 0.5, 0.2277], ["C", 0.5, 0.8333, 0.2277], ["C", 0.5, 0.3333, 0.2277], ["C", 0.6667, 0.6667, 0.2277], ["C", 0.8333, 0.0, 0.2277], ["C", 0.6667, 0.1667, 0.2277], ["C", 0.8333, 0.5, 0.2277], ["C", 0.0, 0.8333, 0.2277], ["C", 0.0, 0.3333, 0.2277], ["H", 0.1667, 0.6667, 0.2504], ["H", 0.3333, 0.0, 0.2504], ["H", 0.1667, 0.1667, 0.2504], ["H", 0.3333, 0.5, 0.2504], ["H", 0.5, 0.8333, 0.2504], ["H", 0.5, 0.3333, 0.2504], ["H", 0.6667, 0.6667, 0.2504], ["H", 0.8333, 0.0, 0.2504], ["H", 0.6667, 0.1667, 0.2504], ["H", 0.8333, 0.5, 0.2504], ["H", 0.0, 0.8333, 0.2504], ["H", 0.0, 0.3333, 0.2504], ["O", 0.6712, 0.8769, 0.8308], ["O", 0.2488, 0.8205, 0.6791], ["O", 0.2944, 0.4102, 0.6721], ["Si", 0.1334, 0.5442, 0.9035], ["O", 0.8278, 0.4699, 0.8339], ["Si", 0.5301, 0.8873, 0.8355], ["O", 0.3476, 0.8904, 0.9246], ["O", 0.6862, 0.3537, 0.6168], ["O", 0.4677, 0.0779, 0.6651], ["O", 0.0825, 0.7793, 0.7811], ["Si", 0.9813, 0.2395, 0.6396], ["O", 0.8554, 0.8738, 0.9225], ["O", 0.0224, 0.0134, 0.9646], ["O", 0.0984, 0.0762, 0.8644], ["O", 0.0418, 0.1664, 0.663], ["Si", 0.6352, 0.6449, 0.7049], ["O", 0.8205, 0.3608, 0.7094], ["O", 0.1261, 0.3304, 0.6193], ["O", 0.3119, 0.6928, 0.9646], ["O", 0.0373, 0.3877, 0.9192], ["O", 0.2159, 0.0577, 0.6565], ["O", 0.4087, 0.4038, 0.8756], ["O", 0.4685, 0.4838, 0.6213], ["Si", 0.2955, 0.4029, 0.8536], ["O", 0.8818, 0.1271, 0.8687], ["O", 0.0003, 0.4815, 0.9674], ["O", 0.8491, 0.1536, 0.6175], ["Si", 0.5611, 0.5171, 0.8949], ["Si", 0.1563, 0.2723, 0.6868], ["Si", 0.2016, 0.1155, 0.837], ["Si", 0.0939, 0.6313, 0.7739], ["Si", 0.0906, 0.9235, 0.6383], ["O", 0.382, 0.1661, 0.6158], ["Si", 0.4537, 0.1088, 0.816], ["O", 0.2324, 0.6802, 0.7535], ["Ca", 0.7369, 0.4526, 0.7885], ["O", 0.6477, 0.6169, 0.9228], ["O", 0.507, 0.36, 0.9172], ["Si", 0.8938, 0.2697, 0.6975], ["Si", 0.5238, 0.9829, 0.9293], ["O", 0.668, 0.8083, 0.9649], ["O", 0.8973, 0.7374, 0.8587], ["O", 0.1135, 0.6584, 0.9237], ["O", 0.1073, 0.906, 0.7135], ["O", 0.6807, 0.9136, 0.7541], ["Si", 0.0104, 0.3473, 0.9527], ["Si", 0.4995, 0.8352, 0.6303], ["Ca", 0.454, 0.8931, 0.7564], ["Si", 0.0942, 0.7934, 0.6894], ["O", 0.9089, 0.299, 0.6629], ["Si", 0.2347, 0.7673, 0.946], ["O", 0.5367, 0.003, 0.964], ["O", 0.8301, 0.6409, 0.6167], ["O", 0.5512, 0.049, 0.8311], ["Ca", 0.0953, 0.7922, 0.8838], ["O", 0.0005, 0.9768, 0.6184], ["O", 0.0695, 0.3365, 0.7065], ["Ca", 0.6338, 0.737, 0.79], ["O", 0.0035, 0.6325, 0.7023], ["O", 0.6467, 0.3446, 0.965], ["O", 0.7313, 0.5634, 0.7118], ["Ca", 0.7958, 0.8763, 0.8693], ["O", 0.5963, 0.1259, 0.9113], ["O", 0.8296, 0.688, 0.9651], ["Ca", 0.5447, 0.236, 0.8807], ["O", 0.421, 0.7895, 0.8092], ["O", 0.3555, 0.6904, 0.6178], ["O", 0.9704, 0.4963, 0.6176], ["Ca", 0.9799, 0.3975, 0.8418], ["Si", 0.7795, 0.5836, 0.845], ["Si", 0.7832, 0.9599, 0.7263], ["O", 0.1917, 0.0544, 0.7587], ["O", 0.1617, 0.854, 0.6171], ["Si", 0.4514, 0.456, 0.6559], ["O", 0.347, 0.1015, 0.8434], ["Si", 0.1084, 0.0394, 0.7289], ["O", 0.002, 0.8061, 0.6628], ["O", 0.3095, 0.6061, 0.9031], ["O", 0.1598, 0.8269, 0.9673], ["Si", 0.4243, 0.9284, 0.6824], ["O", 0.3198, 0.5482, 0.8385], ["O", 0.2584, 0.2826, 0.8285], ["O", 0.3634, 0.1957, 0.9644], ["O", 0.151, 0.3441, 0.9658], ["O", 0.4938, 0.4782, 0.9666], ["O", 0.3439, 0.9886, 0.7925], ["O", 0.1171, 0.0023, 0.8117], ["O", 0.4653, 0.3149, 0.6626], ["Si", 0.3886, 0.1531, 0.6499], ["O", 0.1427, 0.3425, 0.8709], ["Si", 0.0268, 0.9963, 0.9303], ["O", 0.4996, 0.975, 0.6158], ["Si", 0.7456, 0.7447, 0.9441], ["O", 0.8052, 0.4941, 0.6635], ["O", 0.7397, 0.8217, 0.7053], ["Si", 0.5037, 0.344, 0.9516], ["O", 0.5731, 0.5966, 0.6723], ["O", 0.559, 0.6682, 0.8806], ["O", 0.5439, 0.2604, 0.8024], ["O", 0.6408, 0.8308, 0.6178], ["O", 0.496, 0.8479, 0.664], ["Ca", 0.2888, 0.5118, 0.7387], ["Si", 0.8357, 0.5116, 0.6973], ["O", 0.4456, 0.8277, 0.8657], ["Si", 0.8259, 0.4969, 0.6302], ["O", 0.9386, 0.5021, 0.767], ["Si", 0.4645, 0.7392, 0.8924], ["O", 0.1457, 0.5773, 0.8042], ["O", 0.8039, 0.1035, 0.7084], ["O", 0.382, 0.5607, 0.7834], ["O", 0.5124, 0.5952, 0.7284], ["O", 0.2, 0.1895, 0.7105], ["O", 0.127, 0.9461, 0.9162], ["O", 0.9505, 0.0127, 0.7367], ["O", 0.0757, 0.5651, 0.8738], ["O", 0.8665, 0.1994, 0.964], ["Si", 0.3131, 0.612, 0.8073], ["O", 0.7019, 0.6085, 0.8173], ["Si", 0.0352, 0.1745, 0.8816], ["Si", 0.1779, 0.9511, 0.785], ["O", 0.5623, 0.86, 0.9161], ["O", 0.6718, 0.4949, 0.8733], ["O", 0.4732, 0.9557, 0.7142], ["O", 0.0485, 0.1446, 0.9148]]}, "definitions": "The barrier for holes is the channel's valence edge less the insulator's, and that for electrons is the insulator's conduction edge less the channel's. By our own rule, the glass's valence edge passes over one filled level for every 20 anions, which in oxides usually puts it 0.2 to 0.7 eV under the highest, and with nitrogen can put it further. Its conduction edge passes over up to as many empty levels that are spread over fewer than ten atoms.", "run_times": ["r²SCAN and HSE06 on the channel's crystal (8 atoms): 8 s on 16 vCPUs (Intel Xeon).", "melt, quench and vibrations of the glass with PET-MAD, 6 runs (112 atoms): 963 to 2,879 s each on 4 vCPUs (AMD EPYC, Intel Xeon).", "r²SCAN relaxation of the glass in the DFT code, 6 runs (112 atoms): 143 to 340 s each on 16 vCPUs (AMD EPYC).", "levels of the glass in the DFT code, once with HSE06 and twice with dielectric-dependent PBE0, 6 runs (112 atoms): 212 to 683 s each on 16 vCPUs (AMD EPYC, Intel Xeon).", "melt and quench of the insulator on the channel with PET-MAD, 10 runs (292 atoms): 801 to 4,091 s each on 16 vCPUs (AMD EPYC, Intel Xeon).", "r²SCAN relaxation of the stack in the DFT code, 10 runs (388 atoms): 167 to 301 s each on 16 vCPUs (AMD EPYC)."]}